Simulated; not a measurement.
{"formula": "Cs2PuCl6", "space_group": "P-3m1", "property": "magnetic ordering temperature, exchange couplings and magnons", "method": {"name": "r²SCAN+U (U = 1 eV on Pu) fit to collinear orders' energies, with a classical Monte Carlo", "program": "The DFT code and UppASD 6.0.2", "known_error": "Our tests had too few crystals with such spins to give its error."}, "notes": ["These values belong to the calculated collinear order, which may well not be the real one, and another order would have others.", "The couplings are from the energies of collinear orders, with the relaxed crystal held. 10 runs were made, in cells of up to 36 atoms. The k-meshes have 9 to 18 points. The order's distortion, which is averaged out of the structure, is left out of these runs too. It lowers the calculated order, so the model can understate that order's stability and its ordering temperature.", "The Curie–Weiss temperature is much rougher than an ordering temperature, and can have the wrong sign where couplings compete.", "With the same couplings, quantum spins S would have mean-field and Curie–Weiss temperatures (S + 1)/S times as large as these classical ones.", "With a U the couplings and magnons may still be too strong. Classical spins order too low, which can hide that in the temperature.", "The remaining notes are on the crystal's structure and ground state.", "r²SCAN+U can choose the wrong magnetic order, or give one to a crystal that really has none."], "caution": "Some of these results are doubtful; see the notes after them.", "structure": {"cell": {"a": 7.524, "c": 6.07}, "sites": [["Cs", "2d", "1/3", "2/3", 0.2656], ["Pu", "1a", 0, 0, 0], ["Cl", "6i", 0.1671, 0.8329, 0.7643]], "relaxed_in": "r²SCAN+U (U = 1 eV on Pu)", "starting_structure": "a measured one from the Crystallography Open Database"}, "values": {"curie_temperature_K": null}, "ground_state": {"method": "r²SCAN+U", "program": "dft", "energy_above_hull_meV_per_atom": 0, "magnetic_order": "ferromagnetic", "kind_of_order_is_decided_in_this_method": false}, "notes_on_the_results": {"notes": ["The fit is too poor for any of the figures below to be given as a value. Such a misfit comes from couplings of more than two spins, from orbitals that are filled differently in different orders, or from longer couplings than could be fitted.", "They are fitted to E = −Σ J e·e over pairs of unit vectors, so a positive J favours parallel spins. There are 2 couplings, out to 7.5 Å, which take in those of longer bonds. Of the couplings, 1 is too small to tell from none, and taken as none. The fit misses the energies by 0.05 meV per spin, where those energies span 0.17 meV per spin. The spins are Pu 4.0 μB, by the orders' net moments. Spin–orbit coupling is left out, and the functional describes the f moments of Pu badly, so what follows may be far from the truth.", "The chief couplings in meV, each with the first atom's number of such neighbours: Pu–Pu +0.02 (6 at 7.52 Å).", "All of one atom's couplings add up to: Pu +0.10 meV.", "In the model this order is stable against every small turn, so no spiral, canting or other order lies lower.", "In a classical Monte Carlo (UppASD) it orders at 0.18 K, against 0.38 K in mean field. In one direction its order has next to no stiffness, since its layers or chains are hardly coupled or since couplings cancel, and a lone layer or chain of such spins never quite orders. So the Monte Carlo's figure is only an estimate: the temperature at which the order spreads across the finite sample that was simulated, or across one of its layers. Whether and where the real crystal orders would depend on its anisotropy and on quantum fluctuations, which are left out. The Curie–Weiss temperature is +0.38 K.", "Magnons, by UppASD's linear spin-wave theory without anisotropy: their band is 0.07 meV wide, and some spins twist almost freely, at least in one direction, so no stiffness is given for the long waves.", "The remaining notes are on the crystal's structure and ground state.", "The ground state's moments on plutonium are the spins alone, without the orbital moments that spin–orbit coupling brings. The real moments on plutonium, and their order, may be quite different, or they may vanish.", "The magnetic order is undecided, since the lowest states are too close to rank with confidence.", "The gap depends on the order: in r²SCAN+U and on the same k-points, another state, with opposed spins and no net moment, has a gap that is 0.07 eV wider.", "An order of the f orbitals strains the crystal by up to 0.7% and shifts atoms by up to 0.03 Å, which is averaged out in the structure that is given."]}, "run_times": {"this_property": ["r²SCAN+U single point, 6 runs (18 atoms, 18 k-points, spin-polarised): 57 s to 1.8 min each on 4 vCPUs (AMD EPYC), summing to 8.0 min.", "r²SCAN+U single point, 4 runs (36 atoms, spin-polarised): from 52 s (9 k-points) to 4.0 min (12 k-points) on 16 vCPUs, summing to 7.2 min.", "UppASD, classical Heisenberg Monte Carlo temperature scan with the model's ground state and spin waves (1 spin and 3 couplings per cell, supercells of some thousands of spins): 34 s on 16 vCPUs (AMD EPYC).", "Together these used 2.6 vCPU-hours."]}}